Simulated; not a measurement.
{"formula": "Sc2Rh4ZnGa", "space_group": "P4/mmm", "property": "phonon spectrum", "method": {"name": "harmonic phonons by finite displacements in r²SCAN", "program": "The DFT code for the forces and phonopy 4.13 for the interpolation, with our own scripts for the force constants and sums", "known_error": "In our tests on crystals that r²SCAN makes metals without moments, the entropy at 298 K was typically 2% from the measured one and at worst 13% too low (13 crystals), the highest optical frequency at Γ, without any longitudinal shift, typically 4% and at worst 14% (14), and the zone's boundary wasn't tested."}, "notes": ["The force constants are from frozen waves at 8 distinct wavevectors, on a superlattice that is at least 12 Å across.", "The electrons are smeared by 0.15 eV, which weakens any anomaly that comes from the Fermi surface.", "The sums over the modes are given whether or not the crystal survives to each temperature, and leave out anharmonicity, thermal expansion and the electrons' part.", "The k-points can move a metal's low modes far: in our tests a denser mesh raised one by half in one metal, and made a large imaginary one real in another.", "An instability that the Fermi surface causes between the calculated wavevectors could be missed, as could a weak one to a uniform strain.", "The Debye temperature is that of a Debye spectrum with the same mean frequency, and can lie far from the usual one, which rests on the sound waves.", "The dispersion's lines are in the reciprocal axes of the conventional cell, and run from Γ up to the wave that doubles the primitive cell. A point with * is interpolated, which is least sure for the lowest branches, and can make a real mode imaginary."], "structure": {"cell": {"a": 4.371, "c": 6.19}, "sites": [["Sc", "1a", 0, 0, 0], ["Sc", "1d", 0.5, 0.5, 0.5], ["Rh", "4i", 0, 0.5, 0.2475], ["Zn", "1b", 0, 0, 0.5], ["Ga", "1c", 0.5, 0.5, 0]], "relaxed_in": "r²SCAN", "starting_structure": "a calculated one from the Open Quantum Materials Database"}, "values": {"has_imaginary_modes": false, "highest_frequency_cm-1": 300, "optical_frequencies_at_gamma_cm-1": [111, 111, 132, 132, 147, 156, 164, 164, 177, 177, 177, 177, 182, 182, 182, 246, 246, 248, 256, 256, 300], "frequencies_at_zone_boundary_cm-1": {"Z": [79, 79, 82, 82, 123, 131, 139, 139, 144, 144, 163, 170, 170, 174, 181, 181, 185, 185, 246, 246, 256, 256, 274, 277], "X": [86, 86, 103, 106, 124, 126, 139, 142, 150, 155, 160, 162, 170, 175, 176, 177, 190, 190, 241, 250, 256, 257, 257, 267], "M": [104, 111, 111, 115, 128, 133, 133, 138, 148, 148, 152, 160, 161, 164, 164, 166, 176, 177, 252, 252, 252, 253, 300, 300], "R": [107, 108, 116, 116, 121, 123, 124, 125, 148, 151, 157, 164, 183, 184, 186, 187, 187, 190, 239, 241, 245, 248, 249, 259], "A": [117, 128, 128, 128, 129, 131, 133, 137, 142, 142, 147, 154, 154, 155, 160, 160, 199, 205, 246, 248, 258, 258, 276, 276]}, "dispersion_cm-1": {"(ζ, 0, 0)": {"ζ = 0": [0, 0, 0, 111, 111, 132, 132, 147, 156, 164, 164, 177, 177, 177, 177, 182, 182, 182, 246, 246, 248, 256, 256, 300], "ζ = 1/8*": [27, 29, 52, 109, 119, 132, 134, 148, 151, 155, 165, 169, 169, 175, 181, 185, 185, 187, 246, 248, 249, 255, 258, 294], "ζ = 1/4*": [50, 57, 99, 105, 131, 135, 138, 139, 145, 154, 156, 159, 169, 171, 181, 185, 189, 196, 244, 250, 251, 253, 262, 280], "ζ = 3/8*": [70, 82, 98, 123, 124, 136, 137, 140, 146, 146, 156, 164, 165, 173, 179, 180, 190, 196, 242, 251, 252, 255, 266, 266], "ζ = 1/2": [86, 86, 103, 106, 124, 126, 139, 142, 150, 155, 160, 162, 170, 175, 176, 177, 190, 190, 241, 250, 256, 257, 257, 267]}, "(ζ, ζ, 0)": {"ζ = 0": [0, 0, 0, 111, 111, 132, 132, 147, 156, 164, 164, 177, 177, 177, 177, 182, 182, 182, 246, 246, 248, 256, 256, 300], "ζ = 1/8*": [41, 41, 70, 115, 121, 132, 135, 147, 150, 154, 161, 163, 164, 174, 181, 186, 186, 193, 247, 248, 249, 258, 259, 289], "ζ = 1/4": [80, 81, 123, 127, 133, 133, 133, 134, 140, 143, 150, 156, 157, 167, 172, 183, 184, 203, 247, 249, 250, 267, 268, 276], "ζ = 3/8*": [111, 112, 115, 119, 122, 124, 133, 136, 147, 150, 151, 155, 161, 162, 164, 174, 174, 193, 249, 251, 252, 255, 289, 294], "ζ = 1/2": [104, 111, 111, 115, 128, 133, 133, 138, 148, 148, 152, 160, 161, 164, 164, 166, 176, 177, 252, 252, 252, 253, 300, 300]}, "(0, 0, ζ)": {"ζ = 0": [0, 0, 0, 111, 111, 132, 132, 147, 156, 164, 164, 177, 177, 177, 177, 182, 182, 182, 246, 246, 248, 256, 256, 300], "ζ = 1/8*": [21, 21, 36, 113, 113, 127, 127, 149, 157, 166, 166, 172, 172, 174, 176, 182, 184, 184, 246, 246, 250, 256, 256, 298], "ζ = 1/4*": [41, 41, 70, 112, 112, 122, 122, 155, 159, 163, 163, 165, 173, 173, 174, 181, 186, 186, 246, 246, 255, 256, 256, 294], "ζ = 3/8*": [61, 61, 98, 98, 100, 130, 130, 148, 153, 153, 161, 164, 172, 178, 178, 178, 186, 186, 246, 246, 256, 256, 264, 286], "ζ = 1/2": [79, 79, 82, 82, 123, 131, 139, 139, 144, 144, 163, 170, 170, 174, 181, 181, 185, 185, 246, 246, 256, 256, 274, 277]}}, "density_of_states": {"bin_width_cm-1": 20, "percent_of_modes": [0, 0, 1, 2, 4, 9, 15, 17, 14, 12, 0, 0, 17, 6, 2]}, "mean_frequency_cm-1": 173, "mean_frequency_by_element_cm-1": {"Sc": 232, "Rh": 148, "Zn": 163, "Ga": 163}, "debye_temperature_of_the_mean_frequency_K": 331, "widest_gap_cm-1": 34, "branch_groups": [{"branches": 18, "range_cm-1": [0, 205], "kinetic_energy_percent": {"Rh": 62, "Zn": 16, "Ga": 16}}, {"branches": 6, "range_cm-1": [239, 300], "kinetic_energy_percent": {"Sc": 80, "Rh": 15}}], "zero_point_energy_meV_per_atom": 32.1, "vibrational_free_energy_meV_per_atom": {"50 K": 32, "100 K": 29, "200 K": 12, "298 K": -16, "600 K": -145, "1000 K": -374}, "vibrational_entropy_J_per_K_mol_atoms": {"50 K": 2.2, "100 K": 9.5, "200 K": 22.7, "298 K": 31.7, "600 K": 48.6, "1000 K": 61.2}, "isochoric_heat_capacity_J_per_K_mol_atoms": {"50 K": 5.9, "100 K": 15.4, "200 K": 21.8, "298 K": 23.4, "600 K": 24.6, "1000 K": 24.8}, "isochoric_specific_heat_at_298_K_J_per_g_K": 0.294, "mean_on_site_force_constant_N_per_m": {"Sc": 150, "Rh": 144, "Zn": 107, "Ga": 116}, "rms_displacement_along_one_axis_at_298_K_Å": {"Sc": 0.071, "Rh": 0.068, "Zn": 0.075, "Ga": 0.073}, "rms_displacement_along_one_axis_at_0_K_Å": {"Sc": 0.043, "Rh": 0.035, "Zn": 0.041, "Ga": 0.04}, "rms_displacement_by_axis_at_298_K_Å": {"Sc": {"c": 0.071, "perpendicular to c": 0.071}, "Rh": {"c": 0.068, "perpendicular to c": 0.068}, "Zn": {"c": 0.074, "perpendicular to c": 0.075}, "Ga": {"c": 0.074, "perpendicular to c": 0.072}}}, "ground_state": {"method": "r²SCAN", "program": "dft", "energy_above_hull_meV_per_atom": 0, "magnetic_order": "none"}, "notes_on_the_results": {"notes": ["The zone's boundary is listed only where a wave doubles the cell. The softest mode there has 72% of its kinetic energy on Rh, 15% on Zn and 13% on Sc, and moves the atoms mostly perpendicular to c. Sc moves furthest."]}, "run_times": {"this_property": ["r²SCAN single point (8 atoms, 768 k-points): 11 s on 4 vCPUs (AMD EPYC).", "r²SCAN single point, 34 runs: from 12 s (8 atoms, 768 k-points) to 3.7 min (32 atoms, 192 k-points) on 16 vCPUs, summing to 49 min.", "phonopy, phonon spectrum and thermal properties from given force constants (8 atoms): 1 s on 4 vCPUs (AMD EPYC).", "phonopy, phonon density of states from given force constants (8 atoms): 1 s on 4 vCPUs (AMD EPYC).", "phonopy, phonon dispersion from given force constants (8 atoms): 1 s on 4 vCPUs (AMD EPYC).", "Together these used 13 vCPU-hours."]}}